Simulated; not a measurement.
{"formula": "CsAlF4", "space_group": "P-62m", "property": "piezoelectric response", "method": {"name": "r²SCAN, from the Berry phases and stresses of strained cells, the Born charges and the vibrations at Γ, at 0 K", "program": "dft", "known_error": "In our tests of r²SCAN on three crystals like wurtzite, d₃₃ was 2 to 20% from the measured one, and a soft crystal's coefficients, or those whose electrons' and atoms' parts largely cancel, can be much further off."}, "notes": ["The coefficients are the independent ones of one domain, in Voigt's notation, with x along a and y in the plane of a and b. e is for a held strain, and d for a free crystal. Both change sign in the inverted crystal.", "The remaining notes are on the crystal's structure and ground state.", "The gap of a halide in r²SCAN is typically 25 to 35% too narrow, by our tests."], "caution": "Some of these results are doubtful; see the notes after them.", "values": {"largest_longitudinal_e_C_per_m2": 0.06, "largest_longitudinal_d_pC_per_N": 1.5, "largest_shear_d_pC_per_N": 2.9, "size_of_hydrostatic_d_pC_per_N": 0.0, "largest_longitudinal_g_mV_m_per_N": 29.1, "largest_thickness_coupling_k2_percent": 0.1, "largest_shear_thickness_coupling_k2_percent": 0.3, "largest_clamped_film_e31f_C_per_m2": 0.08, "largest_harvesting_figure_GPa": 0.11, "e_C_per_m2": {"e11": 0.06}, "d_pC_per_N": {"d11": 1.5}, "elastic_constants_GPa": {"C11": 57.9, "C12": 19.3, "C13": 20.3, "C33": 143, "C44": 21.8}}, "structure": {"cell": {"a": 9.467, "c": 3.717}, "sites": [["Cs", "3f", 0.4305, 0, 0], ["Al", "3g", 0.7828, 0, 0.5], ["F", "3f", 0.7908, 0, 0], ["F", "3g", 0.1546, 0, 0.5], ["F", "6k", 0.1572, 0.7357, 0.5]], "relaxed_in": "r²SCAN", "starting_structure": "a measured one from the Crystallography Open Database"}, "ground_state": {"method": "r²SCAN", "program": "dft", "energy_above_hull_meV_per_atom": 0, "magnetic_order": "none"}, "notes_on_the_results": {"notes": ["The longitudinal e is largest in size along a, at +0.06 C/m². Of that, −0.04 comes from the electrons with the atoms held, and +0.10 from the atoms' shifts, which follow the vibration at 96 cm⁻¹ (59% Cs and 33% F, by kinetic energy).", "A plate's most nearly longitudinal thickness vibration has a coupling k² of up to 0.1%, with the plate's normal along a. Along it, the static permittivity with the cell held is 5.7, and the stiffness against stretching is 58 GPa. A shear thickness vibration's k² is up to 0.3%, with the normal along the lattice's [1 −1 0]. Its motion is along (x, y, z) = (0.50, 0.87, 0.00), with an e of 0.06 C/m² in size and a stiffness at zero field of 19.3 GPa. The static permittivity along that normal is 5.7.", "In a film that its substrate holds in the plane, the transverse coefficient e₃₁,f, which is the charge on its faces for a stretch in the plane, is up to 0.08 C/m² in size, with the film's normal along a. With that normal, e₃₁,f is −0.08 C/m² for a stretch along (x, y, z) = (0.00, 1.00, 0.00), against −0.02 for one across that. Of the −0.08, +0.05 comes from the electrons with the atoms held, and −0.13 from the atoms' shifts, which follow the vibration at 96 cm⁻¹ (59% Cs and 33% F, by kinetic energy). The harvesting figure e₃₁,f²/ε is up to 0.11 GPa, with the normal along a, where the film's relative permittivity is 5.7.", "In size, the largest longitudinal d is 1.5 pC/N, along a. The largest voltage coefficient g of a plate with electrodes on its faces, which is d over the free crystal's permittivity, both along its normal, is 29.1 mV m/N, along a. The largest shear coefficient of any cut is 2.9 pC/N in size, with the field along the lattice's [1 −1 0], and the shear in a plane that contains the field. The crystal isn't polar, so an equal pressure on all sides gives no polarisation.", "No total e here reaches 0.1 C/m², and two programs' values can differ by 0.02 C/m², so e and the figures that follow from it are rough."]}, "run_times": {"this_property": ["r²SCAN DFPT Γ-point phonons, permittivity and Born charges with their ground state (18 atoms, 54 k-points, further k-points of its own for the field's response): 38 s on 16 vCPUs (AMD EPYC).", "r²SCAN single point with Berry-phase polarisation, 5 runs (18 atoms, 63 k-points): 13 to 19 s each on 4 vCPUs (AMD EPYC), summing to 78 s.", "Together these used 15 vCPU-minutes."]}}